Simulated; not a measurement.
{"reaction": "BiI → Bi + I", "what": "Loss of I from bismuth monoiodide as a radical, in the gas", "about": "Each species is calculated as one uncharged molecule in vacuum, in its lowest form found, whatever its form in a real solid, liquid or vapour. Molecules are chosen to fill series, and some have never been made.", "series": ["Loss of I from MI as a radical, in the gas", "Loss of X from BiX as a radical, in the gas", "Loss of I from BiIₙ as a radical, in the gas"], "method": {"program": "The DFT code, in Gaussian basis sets, with all electrons and scalar relativity (X2C).", "structures": "Shapes, conformers and spins were searched with the learned potential OrbMol-v2. The lowest few of each spin were then relaxed in PBE0-D3(BJ), which also gave the harmonic vibrations. That used x2c-TZVPPall on C and H, and the energies' basis on other atoms.", "energies": "Single points on those structures, each with a search for lower electronic states, in x2c-TZVPPall (quadruple zeta from K on) with added diffuse functions, and with no counterpoise correction. Open shells are unrestricted, and so is a singlet where that lowers it. Each species has the spin that is lowest in ωB97M-V, which is the main method. ωB97M(2) is a double hybrid.", "CCSD(T)": "On restricted Hartree–Fock orbitals, in x2c-TZVPPall, plus MP2's change on going to x2c-QZVPPall with added diffuse functions. Hf to Hg instead have cc-pwCVTZ-PP and cc-pwCVQZ-PP, with core potentials. The valence is correlated, with any shells just under it, and the rest is frozen. It isn't extrapolated to a complete basis.", "thermal_terms": "An ideal gas at 1 bar, of rigid rotors with PBE0-D3(BJ)'s unscaled harmonic vibrations. The entropy of modes under about 100 cm⁻¹ is damped by Grimme's formula. Only one conformer counts, so entropies and free energies of floppy molecules are rough. All the methods share these terms, and the spin–orbit shift.", "charges_and_bond_orders": "Intrinsic charges and spin populations come from the DFT code's own form of intrinsic atomic orbitals, and bond orders are Wiberg–Mayer indices in similar orbitals.", "spin_orbit_coupling": "Its shift is that of self-consistent two-component PBE0, in a triple-zeta basis with spin–orbit core potentials on heavy atoms. A light degenerate radical has its first-order lowering instead, and a free F, Cl or Br atom has its hydride's shift plus that lowering (an atom's from the DFT code's built-in PBE atom)."}, "check_against_measurements": "This reaction counts as unchecked, as the check had too few cases like it. On 36 measured main-group bond enthalpies (nearly all to H, halogens or alkyls, and none of them to Ga or In), ωB97M-V is off by a mean of 10 kJ/mol (3.1%), and passes the marks that were set beforehand.", "check_of_the_search": "Of 139 random reactions that were searched again, with 2.5 times the effort and other random starts, 0 of 263 species and 2 of 32 saddles came out over 4 kJ/mol lower. The largest fall in a barrier was 41 kJ/mol (13%). The reaction enthalpies moved by a mean of 0.1 kJ/mol (0.04%). That leaves out 1 whose repeat hadn't ended.", "doubts": ["BiI has a degenerate ground state, whose spin–orbit lowering (about 34 kJ/mol to first order) is treated only roughly, and may be missed in part or wholly. Every method shares that error."], "products_less_reactants": {"enthalpy_at_298_K_kJ_per_mol": {"ωB97M-V": 189.8, "PBE0-D3(BJ)": 207.6, "r²SCAN-D4": 204.5, "ωB97M(2)": 196.7, "CCSD(T)": 189.0}, "agreement": "The 5 values agree on its sign. They span 19 kJ/mol, or 10% of ωB97M-V's.", "its_parts_kJ_per_mol": {"ωB97M-V electronic energy": 216.8, "spin–orbit shift": -28.1, "PBE0-D3(BJ) zero-point energy": -1.1, "heating to 298 K": 2.2}, "PBE0-D3(BJ)_entropy_at_298_K_J_per_mol_K": 94, "ωB97M-V_Gibbs_energy_at_1_bar_kJ_per_mol": {"298 K": 162, "500 K": 142, "700 K": 123}, "D3(BJ)_dispersion's_part_of_PBE0's_value_kJ_per_mol": 4.9}, "the_broken_bond_in_PBE0-D3(BJ)": {"ligand": "I", "distances_Å": {"Bi–I": 2.767}, "bond_order": 1.15, "relaxed_force_constant_N_per_m": 149, "ligand's_intrinsic_charge_e": -0.2, "ligand's_Bader_charge_e": -0.36, "electronic_energy_to_part_the_unrelaxed_fragments_kJ_per_mol": 234, "their_relaxation_afterwards_kJ_per_mol": {"the rest": 0, "the ligand": 0}}, "ceilings_on_the_rate": {"method": "A rough ceiling, as no path was searched: the equilibrium constant, times the rate at which the two products would rejoin if every collision of hard spheres 5 Å across did so, and at most kT/h. A barrier to rejoining, a change of spin or the need to line up makes the real rate lower, perhaps by powers of ten. It's the forward rate alone, in the high-pressure limit, so a small molecule at a reactor's pressure can be far slower, and a surface far faster. The rates aren't checked against measurements, and an error of 10 kJ/mol changes one 8-fold at 300 °C. The methods share their entropies, whose error can be tenfold too, and isn't in the spread.", "200 °C": {"log10_of_the_rate_per_s": {"ωB97M-V": -6.4, "PBE0-D3(BJ)": -8.3, "r²SCAN-D4": -8.0, "ωB97M(2)": -7.1, "CCSD(T)": -6.3}, "spread_across_methods_in_powers_of_ten": 2.1, "in_ωB97M-V": {"set_by": "the products' parting", "ΔH_kJ_per_mol": 191, "log10_of_the_prefactor_of_exp(−ΔH/RT)_per_s": 14.7}}, "300 °C": {"log10_of_the_rate_per_s": {"ωB97M-V": -2.7, "PBE0-D3(BJ)": -4.4, "r²SCAN-D4": -4.1, "ωB97M(2)": -3.4, "CCSD(T)": -2.7}, "spread_across_methods_in_powers_of_ten": 1.7, "in_ωB97M-V": {"set_by": "the products' parting", "ΔH_kJ_per_mol": 191, "log10_of_the_prefactor_of_exp(−ΔH/RT)_per_s": 14.7}}, "400 °C": {"log10_of_the_rate_per_s": {"ωB97M-V": -0.2, "PBE0-D3(BJ)": -1.6, "r²SCAN-D4": -1.3, "ωB97M(2)": -0.7, "CCSD(T)": -0.1}, "spread_across_methods_in_powers_of_ten": 1.4, "in_ωB97M-V": {"set_by": "the products' parting", "ΔH_kJ_per_mol": 191, "log10_of_the_prefactor_of_exp(−ΔH/RT)_per_s": 14.7}}}, "species": [{"species": "BiI", "name": "bismuth monoiodide", "formula": "BiI", "spin": "triplet", "⟨S²⟩_in_ωB97M-V": 2.007, "spins_tried": ["singlet", "triplet"], "starts_relaxed": {"by the learned potential": 18, "by DFT, until clearly higher": 2}, "in_PBE0-D3(BJ)": {"bonds_to_the_centre": [{"ligand": "I", "count": 1, "distances_Å": {"Bi–I": 2.767}, "bond_order": 1.15, "relaxed_force_constant_N_per_m": 149, "ligand's_intrinsic_charge_e": -0.2}], "centre's_charge_e": {"intrinsic": 0.2, "Bader": 0.36}, "centre's_intrinsic_spin_population": 1.91, "dipole_moment_D": 2.26, "highest_filled_level_eV": -6.08, "orbital_gap_eV": 3.11, "zero_point_energy_kJ_per_mol": 1.1, "entropy_at_298_K_J_per_mol_K": 274, "strongest_harmonic_infrared_bands_[cm⁻¹,km/mol]": [[179, 11]], "atoms_Å": "Bi 0.000 0.000 0.000; I -2.580 -0.680 0.734"}}, {"species": "Bi", "name": "bismuth atom", "formula": "Bi", "spin": "quartet", "⟨S²⟩_in_ωB97M-V": 3.753, "spins_tried": ["doublet", "quartet"], "electronic_energies_of_other_low_spins_over_this_one_kJ_per_mol": {"broken-symmetry doublet (a mixture of spins, with ⟨S²⟩ = 1.76 in ωB97M-V)": {"ωB97M-V": 48.9, "PBE0-D3(BJ)": 59.1, "r²SCAN-D4": 55.4, "ωB97M(2)": 59.0}}, "in_PBE0-D3(BJ)": {"centre's_intrinsic_spin_population": 3.0, "dipole_moment_D": 0.0, "highest_filled_level_eV": -6.21, "orbital_gap_eV": 3.74, "zero_point_energy_kJ_per_mol": 0.0, "entropy_at_298_K_J_per_mol_K": 187, "atoms_Å": "Bi 0.000 0.000 0.000"}}, {"species": "I", "name": "iodine atom", "formula": "I", "smiles": "[I]", "spin": "doublet", "⟨S²⟩_in_ωB97M-V": 0.753}], "run_times": ["search over shapes, conformers and spins, with the learned potential OrbMol-v2 (2 atoms): 15 s on 4 vCPUs (AMD EPYC).", "PBE0-D3(BJ) relaxations and vibrations, in the DFT code, 3 runs (1 to 2 atoms): 6 to 105 s each on 4 vCPUs (AMD EPYC).", "single points in four functionals, with PBE0's charges and bond orders, in the DFT code, 4 runs (1 to 2 atoms): 7 to 42 s each on 4 vCPUs (AMD EPYC).", "PBE0 single points without and with spin–orbit coupling, in the DFT code, 3 runs (1 to 2 atoms): 4 to 9 s each on 4 vCPUs (AMD EPYC).", "CCSD(T) in a triple-zeta basis, and MP2 in a quadruple-zeta one, in the DFT code (2 atoms): 24 s on 8 vCPUs (AMD EPYC).", "CCSD(T) in a triple-zeta basis, and MP2 in a quadruple-zeta one, in the DFT code, 2 runs (1 atoms): 5 to 10 s each on 4 vCPUs (AMD EPYC).", "PBE0-D3(BJ) single points of the two unrelaxed fragments, in the DFT code (1 atoms): 7 s on 4 vCPUs (AMD EPYC)."]}